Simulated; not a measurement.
{"material": "Pm-3m NbO(100) on P-6m2 TaN(10-10)", "family": "joints between two conductors", "design": {"substrate": "TaN P-6m2", "film": "NbO", "fit": 1}, "method": "One abrupt interface between two stoichiometric slabs in vacuum, at 0 K, with the film strained to the substrate. Indices are on the axes of each space group's standard setting. Each crystal was relaxed beforehand in r²SCAN+rVV10 in VASP. The learned potential PET-MAD ranked its faces and endings, and with D3 chose the arrangement, and but for magnetic metals and some other magnets set the film's thinning and inner displacements and each slab's far face, which DFT holds as they are. r²SCAN+rVV10 in our DFT code (PAW, 480 eV, dipole correction) relaxed up to 6 Å on each side of the interface, and the same atoms of each slab alone, for up to three pairs of endings. The values are those of the pair with the highest work of separation less the cost of its two cuts, which is the potential's less what the bare slabs gain in DFT.", "check_against_measurements": {"summary": "The works were compared with published values for 30 pairs. The 6 pairs of solid elements, whose values rest on estimated surface energies, were 0.27 J/m² off (root mean square), but the 24 of a metal on a carbide, nitride or boride, mostly measured as liquid drops and then raised by 28% (the median by which the solid metals' calculated surface energies exceed their liquids' measured surface tensions), were 1.3 J/m² too high on average, and their differences hardly beat predicting none (1.15 against 1.26 J/m²). The work functions of 41 faces, nearly all of elements, were 0.31 eV off, and 0.11 eV too low on average. Works between other compounds, and the distance, are unchecked. About a fifth of the library was added after this comparison: most of its magnets, ordered alloys and semimetals, every crystal of over 24 atoms, and those with Pr, Nd or a noble gas.", "properties": {"work of separation": {"bar": "missed, with an error in a change of 1.18 J/m², against a bar of 0.45 and 1.44 for predicting no change", "least_change_taken_as_resolved": "1.45 J/m²"}, "contact potential": {"bar": "missed, with an error in a change of 0.41 eV, against a bar of 0.30 and 0.82 for predicting no change", "least_change_taken_as_resolved": "0.45 eV"}}}, "warnings": ["Nothing tests how far the two crystals would react in time, or whether this interface could be grown. Other faces, endings or oxygen contents can give very different values."], "substrate": {"formula": "TaN", "space_group": "P-6m2", "lattice_lengths_A": [2.931, 2.931, 2.881], "face": "(10-10)", "cells_in_the_ending": 1, "outer_planes_before_relaxing": "N, Ta at 0.8 Å, N at 2.5 Å", "on_the_relaxed_bare_face": "each element's outermost atom lies at a depth of 0.0 Å for N and 0.6 Å for Ta", "bare_work_function_eV": 5.43}, "film": {"formula": "NbO", "space_group": "Pm-3m", "lattice_lengths_A": [4.208, 4.208, 4.208], "face": "(100)", "cells_in_the_ending": 1, "outer_planes_before_relaxing": "Nb₂O, NbO₂ at 2.1 Å", "on_the_relaxed_bare_face": "each element's outermost atom lies at a depth of 0.0 Å for O and 0.7 Å for Nb", "note": "The lattice lengths are the unstrained crystal's, and the bare levels the strained film's.", "bare_work_function_eV": 3.03}, "fit": "1 cell of NbO(100) on 2 of TaN(10-10), with [001] along [1-213], in 16.9 Å² and 38 atoms; the film is strained by −1.5% and −3.2% in the plane and +1.0% along its normal", "values": {"work_of_separation_J_per_m2": 4.74, "shortest_distance_across_A": 2.27, "contact_potential_eV": -2.4}, "standard_errors": {}, "definitions": {"work_of_separation_J_per_m2": "The energy to part the interface into two relaxed slabs, with the film still strained.", "shortest_distance_across_A": "The shortest distance between an atom of the substrate and one of the film.", "contact_potential_eV": "The film's work function less the substrate's, on the bare faces that join."}, "search": ["the learned potential PET-MAD, with D3's dispersion, relaxed 32 placings of 2 pairs of endings, and has a work of separation of 4.73 J/m² for this one", "TaN ends, before relaxing and in one cell of its face, in N, Ta at 0.8 Å, N at 2.5 Å", "NbO ends, before relaxing and in one cell of its face, in Nb₂O, NbO₂ at 2.1 Å"], "other_endings": [], "bonding": "shortest distance across 2.27 Å (Nb–N, the film's atom first); contacts within 1.17 times their covalent radii and 0.7 Å of both atoms' shortest: Nb–N 23.7 per nm² at 2.27 Å, Nb–Ta 23.7 per nm² at 2.97 Å", "structure": {"cell_A": [[2.881, 2.93, 0.0], [-2.881, 2.93, 0.0], [0.0, 0.0, 38.4]], "symbols": "Ta N Ta N Ta N Ta N Ta N Ta N Ta N Ta N Ta N Ta N Nb O O Nb Nb O Nb O O Nb Nb O Nb O O Nb Nb O", "substrate_atoms": 20, "positions_from_the_learned_potential_A": [[0.0, 2.93, 7.51], [1.44, 1.47, 8.34], [0.0, 1.47, 10.03], [-1.44, 2.93, 10.88], [-0.0, 2.93, 12.56], [1.44, 1.47, 13.41], [0.0, 1.47, 15.1], [-1.44, 2.93, 15.93], [-2.87, 2.93, 17.64], [-1.44, 4.39, 18.47], [0.0, 0.0, 7.51], [-1.44, 1.47, 8.34], [0.0, 4.4, 10.03], [1.44, 2.93, 10.88], [-0.0, 5.86, 12.56], [-1.44, 1.47, 13.41], [0.0, 4.4, 15.1], [1.44, 2.93, 15.93], [-0.0, 2.93, 17.64], [-1.44, 1.47, 18.47], [-1.43, 2.94, 30.76], [0.0, 4.4, 30.89], [0.01, 1.47, 30.89], [0.01, 1.46, 28.85], [0.0, 4.4, 28.85], [1.44, 2.93, 28.65], [-1.44, 2.93, 26.56], [0.0, 4.4, 26.63], [0.0, 1.47, 26.63], [0.0, 1.46, 24.5], [0.0, 4.4, 24.5], [1.44, 2.93, 24.54], [-1.44, 2.93, 22.46], [-0.0, 4.4, 22.39], [0.0, 1.47, 22.39], [0.0, 1.46, 20.19], [0.0, 4.4, 20.19], [1.44, 2.93, 20.7]], "relaxed_positions_A": [[0.0, 2.93, 7.51], [1.44, 1.47, 8.34], [0.0, 1.47, 10.03], [-1.44, 2.93, 10.88], [0.0, 2.93, 12.56], [1.44, 1.47, 13.41], [0.0, 1.47, 15.1], [-1.44, 2.93, 15.94], [-2.88, 2.93, 17.64], [-1.44, 4.4, 18.47], [0.0, 0.0, 7.51], [-1.44, 1.47, 8.34], [0.0, 4.4, 10.03], [1.44, 2.93, 10.88], [0.0, 5.86, 12.56], [-1.44, 1.47, 13.41], [0.0, 4.4, 15.1], [1.44, 2.93, 15.95], [0.0, 2.93, 17.64], [-1.44, 1.46, 18.47], [-1.44, 2.94, 30.75], [0.0, 4.4, 30.88], [0.01, 1.47, 30.88], [0.01, 1.46, 28.83], [0.0, 4.4, 28.83], [1.44, 2.93, 28.63], [-1.44, 2.93, 26.55], [-0.0, 4.4, 26.62], [0.0, 1.47, 26.62], [-0.0, 1.47, 24.49], [0.0, 4.4, 24.49], [1.44, 2.93, 24.46], [-1.44, 2.93, 22.39], [0.0, 4.39, 22.4], [0.0, 1.46, 22.4], [-0.0, 1.47, 20.22], [0.0, 4.4, 20.22], [1.44, 2.93, 20.71]], "largest_force_eV_per_A": 0.058}, "run_times": ["structure search with the learned potential PET-MAD and D3 (38 atoms): 78 s on 16 vCPUs (Intel Xeon).", "r²SCAN+rVV10 relaxation of a slab in our DFT code, 3 runs (18 to 38 atoms): 22 to 108 s each on 16 vCPUs (AMD EPYC, Intel Xeon).", "r²SCAN+rVV10 single point of a slab in our DFT code, 3 runs (18 to 38 atoms): 21 to 36 s each on 16 vCPUs (AMD EPYC, Intel Xeon)."]}